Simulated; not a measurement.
{"formula": "Ti3Ni4Zn", "space_group": "R-3m", "property": "electron–phonon coupling and superconductivity", "method": {"name": "Harmonic phonons and their coupling to the electrons by linear response in r²SCAN, without spin–orbit coupling, and then the isotropic Eliashberg equations, with an assumed μ* of 0.13, the conventional value (arXiv:cond-mat/9604124), which we take at the phonons' root mean square energy", "program": "dft", "known_error": "In our tests on 39 superconductors it gave 0.3 to 5.5 times the measured transition temperature, and typically 1.3 times, on 20 its λ was typically 1.5 times the value inferred from experiment, and a few metals that hardly superconduct, or don't, got transitions of up to 12 K."}, "notes": ["The mesh of phonons stands for a supercell 12 Å wide. The electrons' smearing of 0.4 eV, with which the phonons were calculated, can hide a weak charge-density wave. For the sums over the Fermi surface, the phonons and their coupling were interpolated onto a much denser mesh.", "In our test, V and two compounds of Ni got three to five times their measured transitions, and other crystals that are rich in V, Cr or Ni may too.", "Our own script gets the gap at 0 K, which is Δ and not 2Δ, from the isotropic transition by Mitrović's fit, the coherence length from that gap, and the penetration depth from λ and the plasma energy, as means over directions for a crystal without defects."], "structure": {"cell": {"a": 4.17, "c": 20.576}, "sites": [["Ti", "3a", 0, 0, 0], ["Ti", "6c", 0, 0, 0.2442], ["Ni", "6c", 0, 0, 0.1205], ["Ni", "6c", 0, 0, 0.3676], ["Zn", "3b", 0, 0, 0.5]], "relaxed_in": "r²SCAN", "starting_structure": "a calculated one from the Alexandria database"}, "values": {"electron_phonon_coupling_lambda": 0.87, "lambda_by_the_element_that_moves": {"Ti": 0.17, "Ni": 0.64, "Zn": 0.06}, "three_lowest_branches_share_of_lambda_percent": 46, "most_strongly_coupled_share_of_the_zone_that_gives_half_of_lambda_percent": 40, "superconducting_temperature_K": 5.0, "superconducting_temperature_at_other_mu_star_K": {"0.10": 6.3, "0.16": 3.9}, "superconducting_temperature_anisotropic_K": 5.4, "superconducting_temperature_by_mcmillans_formula_K": 5.4, "superconducting_temperature_by_allen_and_dynes_formula_K": 5.7, "superconducting_gap_meV": 0.81, "gap_spread_percent": 27, "london_penetration_depth_nm": 84, "coherence_length_nm": 35, "sommerfeld_coefficient_with_phonon_enhancement_mJ_per_K2_per_mol_of_formula_units": 28, "states_of_both_spins_at_fermi_level_per_eV_per_atom": 0.78, "plasma_energy_eV": 3.2, "root_mean_square_fermi_speed_1e6_m_per_s": 0.26, "coupling_weighted_logarithmic_mean_phonon_energy_meV": 10, "coupling_weighted_root_mean_square_phonon_energy_meV": 14, "lambda_times_mean_square_phonon_energy_meV2": 170, "phonon_energy_below_which_half_of_lambda_lies_meV": 10, "highest_phonon_energy_meV": 37}, "ground_state": {"method": "r²SCAN", "program": "dft", "energy_above_hull_meV_per_atom": 30, "magnetic_order": "none"}, "notes_on_the_results": {"notes": ["The anisotropic transition temperature is from equations that let the gap vary over the Fermi surface, and follow the density of states away from the Fermi level. At a quarter of that temperature, the middle 90% of the states at the Fermi level have gaps of 0.74 to 0.97 meV, a spread of 27% of their mean.", "With an eighth of the points on the mesh for the Fermi surface, λ comes out within 1%, and the transition within 0.1 K. The density of states on the mesh for the Fermi surface is 7% below the converged one, so λ is probably about as much too low. The figure that is given for the states at the Fermi level is the converged one, and not the mesh's. There were 2 runs, in which the phonons' mesh, the k-points and the Fermi surface's mesh stood for supercells of the following widths. At 12, 35 and 95 Å, the Fermi surface wasn't well resolved, and λ was 0.87. The run at 12, 35 and 142 Å gave this result. The phonons' own mesh wasn't refined. At q = (0, 0, 1.5) and q = (0.5, 0, 0.5) in the reciprocal axes of the cell that is given, where a distortion would double the primitive cell, the phonons are merely interpolated, so an instability there could be missed."]}, "run_times": {"this_property": ["r²SCAN single point, 2 runs (8 atoms): 10 s (108 k-points) and 18 s (864 k-points) on 4 vCPUs (Intel Xeon).", "r²SCAN relaxation (8 atoms, 392 k-points, 2 steps): 18 s on 4 vCPUs (Intel Xeon).", "r²SCAN DFPT electron–phonon coupling with its ground state, Boltzmann resistivity and Eliashberg equations, 2 runs (8 atoms, 432 k-points, 16-point q-mesh): 7.7 min (8,192-point fine k- and q-mesh) and 38 min (27,648-point fine k- and q-mesh) on 60 vCPUs (AMD EPYC).", "Together these used 46 vCPU-hours."]}}